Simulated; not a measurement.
{"formula": "Na2Yb2B2TeO10", "space_group": "P2_1/c", "property": "Bader charges", "method": {"name": "r²SCAN, with Bader's analysis of the density", "program": "our DFT code", "known_error": "In our tests on over 100 crystals, our DFT code's and VASP's mean charges of an element differed by 0.01 e in the median, and by about 0.3 e at most, in perchlorates, where our DFT code's match a calculation with all the electrons."}, "notes": ["Sites are numbered by element in the order of the structure's list, and are given only where an element's atoms differ by 0.05 e or more.", "A Bader charge is not an oxidation state: in a salt it's usually smaller, and in an alloy it also counts how the atoms share the space.", "Our own script averages the atoms' charges, and gives any maximum of the density on a bond between two like atoms of a non-metal or metalloid to those atoms.", "The values leave out spin–orbit coupling.", "The remaining notes are on the crystal's structure and ground state.", "r²SCAN binds trivalent Yb too weakly, by about 0.6 eV for each Yb atom beyond its usual error, and divalent YbCl₂ by 0.4, in our tests against measurement. It also puts Yb's filled 4f levels too high, which narrows the gap of a compound of divalent Yb or closes it.", "Beside the open 4f shell of trivalent Ce, Eu or Yb, the gap in r²SCAN usually opens at the 4f levels, and was 4 to 8 times too narrow in our tests on five oxides.", "With spin–orbit coupling a gap in r²SCAN is usually too narrow, so it needn't be nearer the real one than the gap without.", "r²SCAN can choose the wrong magnetic order, or give one to a crystal that really has none."], "caution": "The crystal's structure or ground state is in some doubt; see the notes after the results.", "values": {"mean_charges_e": {"Na": 0.89, "Yb": 2.23, "B": 2.41, "Te": 3.43, "O": -1.45}, "charges_of_unlike_sites_e": {"O1": -1.32, "O2": -1.31, "O3": -1.57, "O4": -1.47, "O5": -1.57}, "mean_basin_volumes_Å3": {"Na": 8.6, "Yb": 12.2, "B": 1.5, "Te": 8.5, "O": 14.7}}, "structure": {"cell": {"a": 6.252, "b": 9.85, "c": 6.671, "beta": 103.67}, "sites": [["Na", "4e", 0.4164, 0.1108, 0.8317], ["Yb", "4e", 0.1252, 0.6662, 0.0236], ["B", "4e", 0.3386, 0.1001, 0.372], ["Te", "2a", 0, 0, 0], ["O", "4e", 0.006, 0.1512, 0.8214], ["O", "4e", 0.1628, 0.6166, 0.3637], ["O", "4e", 0.1982, 0.0612, 0.4906], ["O", "4e", 0.2922, 0.0623, 0.1619], ["O", "4e", 0.4777, 0.6725, 0.0527]], "relaxed_in": "r²SCAN", "starting_structure": "a measured one from the Crystallography Open Database"}, "ground_state": {"method": "r²SCAN", "program": "our DFT code", "energy_above_hull_meV_per_atom": 0, "magnetic_order": "antiferromagnetic"}, "notes_on_the_results": {"notes": ["The remaining notes are on the crystal's structure and ground state.", "The ground state's band edges weren't searched for again with spin–orbit coupling, so its gap with that may be too wide."]}, "run_times": {"this_property": ["Our DFT code, r²SCAN single point with Bader charges (34 atoms, 100 k-points, spin-polarised): 6.2 min on 16 vCPUs (AMD EPYC)."]}}